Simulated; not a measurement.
{"series": "CH2* → CH* + H* on Ir(111)", "what_changes": "the layer that covers the face", "about": "These values are gathered from the members' own records, and the series may have further members that aren't given here. A pair of members is compared in the methods that have both. The methods disagree on it if two put it in opposite orders, each by more than any stated margin, and it's otherwise too close to tell if one is within that margin. Signs are counted likewise. A percentage is null where the mean size is within the margin. Agreement between methods doesn't show that they're right.", "quantities": [{"quantity": "the top above the reactants, in eV", "methods_and_checks": ["Plane-wave PAW DFT. rev-vdW-DF2 made the structures and vibrations, from starts that learned potentials proposed, and r²SCAN+rVV10, optB88-vdW and RPBE are single points on those structures. optB88-vdW is close kin to rev-vdW-DF2, so their agreement shows little. RPBE has no dispersion, so it binds large fragments too weakly, to the slab and to each other. A star marks what is adsorbed. Energies are electronic, with no zero-point energy unless they say so. PET-MAD ran with D3 dispersion. A covered cell keeps its whole layer, and no barrier to getting through that is counted. Against 15 barriers of small molecules on Ru, Rh, Ir and NiAl, derived from measurements (three are those of functionals that match molecular beams, one of them RPBE), the mean absolute error was 0.41 eV (46% of the mean size) in rev-vdW-DF2, 0.50 (55%) in r²SCAN+rVV10, 0.35 (39%) in optB88-vdW and 0.16 (18%) in RPBE. On average rev-vdW-DF2 put the 7 from the gas 0.56 eV (77%) too low, the 5 splittings on the surface 0.29 eV (31%) too low and the 3 recombinations 0.28 eV (22%) too high. In rev-vdW-DF2, 29 differences between them of over 0.2 eV (0.87 on average) were 58% off, and 86% had the right sign. So rev-vdW-DF2 missed our pass mark (0.2 eV and 25%, with differences under 50% off and 85% right in sign). RPBE met it. Trends between faces are barely tested. No measured case had a halogen, a precursor or a large ligand, or was on Mo or a silicide. That check is of clean faces. Among spectators only two values were checked, water's binding among O on Ru and CO's barrier to burning among O on Rh (with 0.44 of a layer, against the measured 0.5), and the mean absolute error was 0.18 eV (20% of the mean size) in rev-vdW-DF2, 0.33 (37%) in r²SCAN+rVV10, 0.18 (21%) in optB88-vdW and 0.27 (30%) in RPBE. These are too few for a pass."], "members": [{"member": "none", "note": "The saddle's mode hardly changes the reacting C–H distance, so it's mainly another motion, such as a turn, a slide or an approach to the slab.", "rev-vdW-DF2": 0.07, "r²SCAN+rVV10": 0.06, "optB88-vdW": 0.11, "RPBE": 0.1}, {"member": "C*, 4 in the cell, or 3.9 a nm²", "note": "Its own record lists doubts.", "rev-vdW-DF2": 0.06, "r²SCAN+rVV10": -0.01, "optB88-vdW": 0.16, "RPBE": 0.12}, {"member": "I*, 6 in the cell, or 5.8 a nm²", "note": "The saddle's mode hardly changes the reacting C–H distance, so it's mainly another motion, such as a turn, a slide or an approach to the slab. Its own record lists doubts.", "rev-vdW-DF2": 0.13, "r²SCAN+rVV10": 0.1, "optB88-vdW": 0.17, "RPBE": 0.13}, {"member": "CH*, 8 in the cell, or 7.8 a nm²", "note": "Its own record lists doubts.", "rev-vdW-DF2": 0.28, "r²SCAN+rVV10": 0.21, "optB88-vdW": 0.4, "RPBE": 0.33}], "agreement": {"margin": 0.05, "all methods but RPBE": {"on_each_member's_sign": {"agree": 3, "disagree": 0, "too_close_to_tell": 1}, "on_each_pair's_order": {"agree": 3, "disagree": 0, "too_close_to_tell": 3}}, "all methods": {"on_each_member's_sign": {"agree": 3, "disagree": 0, "too_close_to_tell": 1}, "on_each_pair's_order": {"agree": 3, "disagree": 0, "too_close_to_tell": 3}}, "r²SCAN+rVV10 against rev-vdW-DF2": {"on_each_member's_sign": {"agree": 3, "disagree": 0, "too_close_to_tell": 1}, "on_each_pair's_order": {"agree": 4, "disagree": 0, "too_close_to_tell": 2}, "mean_difference": -0.045, "mean_absolute_difference_as_percent_of_the_mean_size": 33.3, "mean_absolute_difference_in_changes_between_members_as_percent_of_their_mean_size": 30.6}, "optB88-vdW against rev-vdW-DF2": {"on_each_member's_sign": {"agree": 4, "disagree": 0}, "on_each_pair's_order": {"agree": 4, "disagree": 0, "too_close_to_tell": 2}, "mean_difference": 0.075, "mean_absolute_difference_as_percent_of_the_mean_size": 55.6, "mean_absolute_difference_in_changes_between_members_as_percent_of_their_mean_size": 41.7}, "RPBE against rev-vdW-DF2": {"on_each_member's_sign": {"agree": 4, "disagree": 0}, "on_each_pair's_order": {"agree": 3, "disagree": 0, "too_close_to_tell": 3}, "mean_difference": 0.035, "mean_absolute_difference_as_percent_of_the_mean_size": 25.9, "mean_absolute_difference_in_changes_between_members_as_percent_of_their_mean_size": 27.8}}}]}